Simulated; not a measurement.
{"formula": "SrCa2YSe4", "space_group": "P2/m", "property": "plasma frequency and Fermi velocity", "method": {"name": "r²SCAN+rVV10", "program": "The DFT code and BoltzTraP2 26.3.1", "known_error": "In our tests on 28 metals, its plasma frequencies missed the measured ones by 13% in the median and were mostly too high, most of all in the magnets Fe and FeSn, at 1.7 and 2.6 times the measured."}, "notes": ["BoltzTraP2 interpolated the bands from 732 irreducible k-points. The sums over the Fermi surface are at 300 K, without spin–orbit coupling. The plasma frequency is Drude's, unscreened. All electrons are taken to have one mean free path λ, which isn't calculated. Correlations that make electrons heavier are left out."], "values": {"plasma_frequency_eV": 3.33, "rms_fermi_velocity_1e5_m_per_s": 6.64, "resistivity_times_mean_free_path_1e-16_ohm_m2": 29.9, "lowest_plasma_frequency_eV": 3.12, "highest_plasma_frequency_eV": 3.57, "resistivity_times_mean_free_path_along_best_axis_1e-16_ohm_m2": 26.9, "resistivity_times_mean_free_path_along_worst_axis_1e-16_ohm_m2": 34.5}, "structure": {"cell": {"a": 7.253, "b": 4.176, "c": 7.29, "beta": 109.29}, "sites": [["Sr", "1a", 0, 0, 0], ["Ca", "1e", 0.5, 0.5, 0], ["Ca", "1g", 0.5, 0, 0.5], ["Y", "1f", 0, 0.5, 0.5], ["Se", "2m", 0.2499, 0, 0.7408], ["Se", "2n", 0.2559, 0.5, 0.2629]], "relaxed_in": "r²SCAN+rVV10", "starting_structure": "a calculated one from the Alexandria database"}, "ground_state": {"method": "r²SCAN+rVV10", "program": "dft", "energy_above_hull_meV_per_atom": 34, "magnetic_order": "none"}, "notes_on_the_results": {"notes": ["The plasma frequency is 3.57 eV along b, 3.27 at 6° from [101] and 3.12 at 7° from [10−1], with a root mean square of 3.33. On their own k-mesh, these sums have 0.25 states per eV and atom at the Fermi level.", "The resistivity times λ is 26.9 × 10⁻¹⁶ Ω m² along b, 29.2 at 2° from [101] and 34.5 at 2° from [10−1], with a harmonic mean of 29.9."]}, "run_times": {"this_property": ["r²SCAN+rVV10 single point with band energies, 5 runs (8 atoms, 240 k-points): from 11 s (bands at 104 k-points) to 25 s (bands at 320 k-points) on 16 vCPUs (AMD EPYC), summing to 78 s.", "BoltzTraP2, band interpolation and Boltzmann transport, 3 runs (8 atoms, 2 bands): from 2 s (104 irreducible k-points) to 3 s (732 irreducible k-points) on 4 vCPUs (AMD EPYC), summing to 7 s.", "Together these used 21 vCPU-minutes."]}}